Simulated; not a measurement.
{"formula": "SrCeCuSeS2", "space_group": "Cmcm", "property": "Bader charges", "method": {"name": "r²SCAN, with Bader's analysis of the density", "program": "our DFT code", "known_error": "In our tests on over 100 crystals, our DFT code's and VASP's mean charges of an element differed by 0.01 e in the median, and by about 0.3 e at most, in perchlorates, where our DFT code's match a calculation with all the electrons."}, "notes": ["A Bader charge is not an oxidation state: in a salt it's usually smaller, and in an alloy it also counts how the atoms share the space.", "Our own script averages the atoms' charges, and gives any maximum of the density on a bond between two like atoms of a non-metal or metalloid to those atoms.", "The remaining notes are on the crystal's structure and ground state.", "r²SCAN leaves the 4f electron of trivalent Ce at the Fermi level, which can make an insulator a metal. A partly filled 4f shell has several states in r²SCAN, and a calculation can end in one that is up to 0.1 eV per atom above the lowest.", "Beside the open 4f shell of trivalent Ce, Eu or Yb, the gap in r²SCAN usually opens at the 4f levels, and was 4 to 8 times too narrow in our tests on five oxides.", "r²SCAN can choose the wrong magnetic order, or give one to a crystal that really has none."], "caution": "The crystal's structure or ground state is in some doubt; see the notes after the results.", "values": {"mean_charges_e": {"Sr": 1.55, "Ce": 1.82, "Cu": 0.34, "Se": -1.19, "S": -1.27}, "mean_basin_volumes_Å3": {"Sr": 19.7, "Ce": 20.2, "Cu": 14.2, "Se": 32.2, "S": 31.3}}, "structure": {"cell": {"a": 4.073, "b": 13.252, "c": 11.028}, "sites": [["Sr", "4c", 0, 0.2379, 0.25], ["Ce", "4a", 0, 0, 0], ["Cu", "4c", 0, 0.527, 0.25], ["Se", "4c", 0, 0.9157, 0.25], ["S", "8f", 0, 0.3664, 0.5836]], "relaxed_in": "r²SCAN", "starting_structure": "a calculated one from the Open Quantum Materials Database"}, "ground_state": {"method": "r²SCAN", "program": "our DFT code", "energy_above_hull_meV_per_atom": 14, "magnetic_order": "antiferromagnetic", "kind_of_order_is_decided_in_this_method": false}, "notes_on_the_results": {"notes": ["The remaining notes are on the crystal's structure and ground state.", "The magnetic order is undecided, since the states that were compared may fill their orbitals differently."]}, "run_times": {"this_property": ["Our DFT code, r²SCAN single point with Bader charges (24 atoms, 72 k-points, spin-polarised): 9.0 min on 16 vCPUs (Intel Xeon)."]}}